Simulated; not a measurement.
{"formula": "LiBaF3", "space_group": "Pm-3m", "property": "lattice thermal conductivity", "of": {"temperature_K": 300}, "method": {"name": "the phonons' Boltzmann equation with three-phonon, four-phonon and isotope scattering, and wave-like tunnelling between branches, on forces from r²SCAN", "program": "The DFT code, phono3py 4.13 and FourPhonon 1.3, with our own scripts for the force constants", "known_error": "In our test of r²SCAN near 300 K on 7 crystals with such strongly damped phonons, it was typically a factor of 1.4 from the measured value, and mostly too low."}, "notes": ["The crystal is taken as perfectly ordered, and any mixing of its elements on one kind of site, as in a solid solution, would usually lower the conductivity, and greatly if their masses differ widely.", "The conductivity is a mean over directions, for the perfect lattice as it is at 0 K, whether or not that survives to this temperature.", "The force constants were fitted to the forces in 74 randomly displaced supercells, with Born charges found by perturbation theory with r²SCAN.", "The strongest bonds set the cubic forces' share, which says little of a loosely held atom.", "The carriers' medians are weighted by the heat that each mode carries, and that of the free path needn't be the product of the other two. These medians follow whichever modes still carry the heat, so more scattering can raise them.", "Branches are counted from the lowest at each wavevector.", "The phonons' mesh has 2,197 wavevectors, and a listed mode's share of the heat is that of all its equivalent wavevectors together. The modes nearest Γ also stand for the longer waves that the mesh misses, so their shares, and those of the lowest frequencies, depend on the mesh.", "Tunnelling between branches is in the conductivity, and is left out of the shares of the heat and of the medians.", "The grains' walls are taken to scatter every phonon.", "Wavevectors q are in the reciprocal axes of the conventional cell.", "The remaining notes are on the crystal's structure and ground state.", "The gap of a halide in r²SCAN is typically 25 to 35% too narrow, by our tests."], "caution": "Some of these results are doubtful; see the notes after them.", "values": {"conductivity_W_per_m_K": 3.2, "isotopically_pure_conductivity_W_per_m_K": 3.3, "conductivity_in_100_nm_grains_W_per_m_K": 2.8, "frequency_below_which_heat_is_carried_in_100_nm_grains_cm-1": {"50%": 98, "90%": 287}, "percent_of_heat_by_the_lowest_three_branches_in_100_nm_grains": 60, "lattice_thermal_diffusivity_mm2_per_s": 1.1, "isochoric_heat_capacity_MJ_per_m3_K": 2.87, "heat_carriers": {"median_free_path_nm": 5.4, "median_speed_km_per_s": 2.5, "median_lifetime_ps": 2.3, "percent_of_heat_capacity_that_carries_half_the_heat": 2.4}, "frequency_below_which_heat_is_carried_cm-1": {"50%": 83, "90%": 279}, "percent_of_heat_by_frequency_cm-1": {"0 to 50": 31, "50 to 100": 27, "100 to 150": 11, "150 to 200": 12, "200 to 250": 5, "250 to 300": 8, "300 to 350": 3, "over 350": 3}, "percent_of_heat_by_branch": {"1": 17, "2": 20, "3": 29, "4": 3, "5": 5, "6": 7, "7 to 15": 19}, "modes_that_carry_the_most_heat": [{"branch": 3, "at": "q = (1/13, 0, 0)", "equivalent_wavevectors": 6, "frequency_cm-1": 33, "speed_km_per_s": 5.0, "lifetime_ps": 20, "percent_of_heat": 5.6}, {"branch": 3, "at": "q = (1/13, 1/13, 0)", "equivalent_wavevectors": 12, "frequency_cm-1": 46, "speed_km_per_s": 4.8, "lifetime_ps": 11, "percent_of_heat": 4.9}, {"branch": 1, "at": "q = (1/13, 0, 0)", "equivalent_wavevectors": 6, "frequency_cm-1": 20, "speed_km_per_s": 3.0, "lifetime_ps": 32, "percent_of_heat": 3.2}, {"branch": 2, "at": "q = (1/13, 0, 0)", "equivalent_wavevectors": 6, "frequency_cm-1": 20, "speed_km_per_s": 3.0, "lifetime_ps": 32, "percent_of_heat": 3.2}, {"branch": 3, "at": "q = (2/13, 1/13, 0)", "equivalent_wavevectors": 24, "frequency_cm-1": 71, "speed_km_per_s": 4.4, "lifetime_ps": 5.0, "percent_of_heat": 2.9}, {"branch": 1, "at": "q = (1/13, 1/13, 0)", "equivalent_wavevectors": 12, "frequency_cm-1": 27, "speed_km_per_s": 2.9, "lifetime_ps": 17, "percent_of_heat": 2.7}, {"branch": 2, "at": "q = (1/13, 1/13, 0)", "equivalent_wavevectors": 12, "frequency_cm-1": 28, "speed_km_per_s": 2.9, "lifetime_ps": 16, "percent_of_heat": 2.5}, {"branch": 3, "at": "q = (1/13, 1/13, 1/13)", "equivalent_wavevectors": 8, "frequency_cm-1": 56, "speed_km_per_s": 4.6, "lifetime_ps": 7.9, "percent_of_heat": 1.9}], "heat_capacity_weighted_anharmonic_linewidth_percent_of_frequency": 4.8, "cubic_forces_at_classical_thermal_displacements_percent_of_harmonic": 15, "four_phonon_percent_of_heat_carrying_phonons_scattering": 11, "tunnelling_percent_of_conductivity": 10}, "structure": {"cell": {"a": 3.982}, "sites": [["Li", "1a", 0, 0, 0], ["Ba", "1b", 0.5, 0.5, 0.5], ["F", "3d", 0.5, 0, 0]], "relaxed_in": "r²SCAN", "starting_structure": "a calculated one from the Materials Project"}, "ground_state": {"method": "r²SCAN", "program": "dft", "energy_above_hull_meV_per_atom": 0, "magnetic_order": "none"}, "notes_on_the_results": {"notes": ["The conductivity would be 12% higher without four-phonon scattering, and unchanged in the relaxation-time approximation.", "Our own correction for the longest sound waves, which phono3py's mesh samples poorly, gives 9% of the conductivity.", "Tunnelling isn't calculated again for the mean values without four-phonon scattering, with one isotope of each element and in grains, but is held at 0.33 W/(m K).", "By the fitted force constants, the lowest optical mode at Γ is 139 cm⁻¹, with 66% of its kinetic energy on F and 31% on Ba; and the lowest mode of the waves that double the cell, at M, is 72 cm⁻¹, with 100% of its kinetic energy on Ba.", "At 300 K its phonons are strongly damped. Heat then also shifts their frequencies, which is left out, and can change the value by a third or more.", "A separate calculation of its harmonic spectrum, by frozen waves, found no imaginary mode at its own wavevectors."]}, "run_times": {"this_property": ["Drawing of randomly displaced supercells: 1 s on 4 vCPUs (Intel Xeon).", "r²SCAN single point, 78 runs: from 6 s (20 atoms, 2×2×2 k-mesh) to 16 s (30 atoms, 18 k-points) on 4 vCPUs (AMD EPYC), summing to 13 min.", "r²SCAN DFPT permittivity and Born charges with their ground state (5 atoms, 128 k-points, further k-points of its own for the field's response): 4 s on 4 vCPUs (AMD EPYC).", "phono3py and FourPhonon, phonon Boltzmann transport with three-phonon scattering and randomly sampled four-phonon processes, after a fit of force constants to given forces (5 atoms, 2,197 three-phonon q-points): 83 s on 16 vCPUs (Intel Xeon).", "Together these used 73 vCPU-minutes."]}}